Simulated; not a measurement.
{"material": "Hf0.5Zr0.5O2 with Gd on 6.25% of the cation sites and compensating vacancies on 1.56% of the O sites, as a (001) film at 0% biaxial strain", "series": ["Hf0.5Zr0.5O2 with 2 X on cation sites and 1 anion vacancy, in a cell of 32 formula units, as a (001) film at 0% strain: the element X changes", "Fluorite oxides with 2 Gd on cation sites and 1 anion vacancy, in a cell of 32 formula units, as a (001) film at 0% strain: the host changes", "Hf0.5Zr0.5O2 with 2n Gd on cation sites and n anion vacancies, in a cell of 32 formula units, as a (001) film at 0% strain: the number n changes", "Hf0.5Zr0.5O2 with 2 Gd on cation sites and 1 anion vacancy, in a cell of 32 formula units, as a (001) film: the strain changes"], "method": "Plane-wave PAW DFT in our DFT code, with static nuclei, in a neutral periodic cell of 32 formula units, Hf15Zr15Gd2O63. Structures were searched with the learned potential PET-MAD, which also proposed the steps, and relaxed on r²SCAN+rVV10's forces at the k-point (¼, ¼, ¼). Values in r²SCAN, PBEsol and LDA are each relaxed again in that functional, on its own lattice, and HSE06's are single points on the r²SCAN+rVV10 structures. Energies, gaps and charges are taken on four k-points that include Γ, after a search for lower electronic states, which also tries spin in the main method, and in the others if the gap is narrow. A gap is between the last filled and the first empty level there, a defect's included. The smooth cutoff is centred at 570 eV, or 510 eV in HSE06. The film is a bulk cell with no surfaces, whose plane is held at this strain from the same composition's stress-free polar phase (positive is tensile). It can stretch and shear out of that plane. The polar phase's long axis is a, its polar and spacer layers alternate along b, and its polar axis is c. Space groups are those of the pure oxides. Each phase was tested for a plateau by relaxing its atoms further, towards 0.001 eV/Å, and then its cell if they moved, and any fall of over 0.5 meV per formula unit was kept. The cations are in one fixed quasi-random arrangement. The 4f shell of Gd is held in the core. Coordinations are Hoppe's effective ones, with their weighted bond lengths. PET-MAD tried each compensating vacancy or guest anion on each site in turn, separately in each stress-free phase. The search for the tetragonal phase leans against forms in which Hf and Zr lose their eighth bond, and of two searches for a sevenfold phase, one that keeps it whole is preferred to one that half collapses. Each rival phase is clamped to the same plane, in the lowest of the orientations that fit it best. The polar phase has the film's named orientation, and is listed again in its own lowest one, which is the fair match for its rivals. Lattices are in the first one's axes. The orientations that are tried follow the pure phase's shape and symmetry, so with dopants or vacancies an untried one can lie lower. The other methods keep the main one's orientations, which needn't be their lowest, as the functionals differ in how far they favour a denser one. A phase that wasn't found may last in an orientation that fits less well. Two cells' levels are lined up by the mean electrostatic potential at their O atoms. There is no vibrational, surface or interface energy.", "known_errors": ["The checks against measurements give mean differences, for r²SCAN+rVV10 unless another method is named. Our marks were set beforehand. A value's is in brackets, and changes between compositions or stresses have to be within 50% of their size, with 80% going the right way.", "The polar phase's lattice constants, against measured ones of HfO2 with Ce, Y or Zr and of ZrO2: 0.6% off on 16 values (mark 1%). This met our marks.", "The HSE06 gap, against a film of Hf0.5Zr0.5O2: 6% too high on 1 value (mark 10%). This met our marks.", "The tetragonal phase's energy over the monoclinic's at 0 K, against the heats of that change in hot HfO2 and ZrO2: 28% too high on 2 values (mark 30%); the change is 98% off. This missed our marks.", "Whether the dopants with which one lab found a high remanent polarisation (Y, La, Sr, Ba, Nd, Sm and Er) favour polar over monoclinic HfO2, at 6.25%, more than those with a low one (Al, Ga, In, Mg, Co and Ni): 42 of 42 pairs go the right way. This met our marks. The order within either group wasn't tested.", "Which way HfO2's phases move with more Y, Sr, Ba, Mg or Ce, against experiment: 5 of 6 go the right way. This met our marks. The wrong one is Mg's.", "Other dopants weren't checked, nor the effects of vacancies or strain.", "VASP's r²SCAN+rVV10 differs by 6% on 23 energies (of 36 meV per formula unit on average).", "In undoped crystals, on 33 energies (of 47 meV per formula unit on average), the differences from the RPA are 6% for r²SCAN+rVV10, 33% for r²SCAN, 13% for PBEsol, 35% for LDA and 50% for HSE06.", "A doped cell's stress-free phases are searched twice, the second time harder. So a lower form may remain.", "Another quasi-random arrangement of the dopants changed 84 energies between phases by 24% on average, and 28 meV per formula unit at most."], "energy_over_the_polar_phase_meV_per_formula_unit": {"monoclinic (P2₁/c)": {"r²SCAN+rVV10": -16.1, "r²SCAN": -31.8, "PBEsol": -34.3, "LDA": -21.8, "HSE06": -40.8, "methods_agree_on_the_sign": "yes"}, "antipolar orthorhombic (Pbca)": {"r²SCAN+rVV10": -10.7, "r²SCAN": -6.9, "PBEsol": -8.1, "LDA": -10.1, "HSE06": -5.2, "methods_agree_on_the_sign": "yes"}, "tetragonal (P4₂/nmc)": {"r²SCAN+rVV10": 27.6, "r²SCAN": 28.2, "PBEsol": 25.1, "LDA": 17.4, "HSE06": 26.4, "methods_agree_on_the_sign": "yes"}, "best-oriented polar": {"r²SCAN+rVV10": 0.0, "r²SCAN": 0.0, "PBEsol": 0.0, "LDA": 0.0, "HSE06": 0.0, "methods_agree_on_the_sign": "too close to tell"}}, "lowest_of_these": {"r²SCAN+rVV10": "monoclinic", "r²SCAN": "monoclinic", "PBEsol": "monoclinic", "LDA": "monoclinic", "HSE06": "monoclinic"}, "changes": {"from": "Hf0.5Zr0.5O2 with Gd on 6.25% of the cation sites and compensating vacancies on 1.56% of the O sites, stress-free", "the monoclinic (P2₁/c) phase's energy over that of the polar phase in the film's named orientation, in meV per formula unit": {"r²SCAN+rVV10": 8.7, "r²SCAN": 11.2, "PBEsol": 9.2, "LDA": 7.8, "HSE06": 15.2, "methods_agree_on_the_sign": "yes"}, "the antipolar orthorhombic (Pbca) phase's energy over that of the polar phase in the film's named orientation, in meV per formula unit": {"r²SCAN+rVV10": 1.6, "r²SCAN": 1.8, "PBEsol": 1.5, "LDA": 1.4, "HSE06": 0.8, "methods_agree_on_the_sign": "too close to tell"}, "the tetragonal (P4₂/nmc) phase's energy over that of the polar phase in the film's named orientation, in meV per formula unit": {"r²SCAN+rVV10": 12.0, "PBEsol": 10.4, "LDA": 18.2, "HSE06": 7.8, "methods_agree_on_the_sign": "yes", "note": "The other case's record lists a doubt on this."}, "the polar phase's gap, in eV": {"r²SCAN+rVV10": 0.0, "r²SCAN": 0.0, "PBEsol": 0.0, "LDA": 0.01, "HSE06": 0.0, "methods_agree_on_the_sign": "too close to tell"}, "the polar phase's last filled and first empty levels, in eV": {"HSE06": [0.0, 0.0]}}, "phases": {"polar orthorhombic (Pca2₁)": {"search": "PET-MAD relaxed 17 starts, of which 17 kept this phase, and r²SCAN+rVV10 refined 1.", "r²SCAN+rVV10": {"a_b_c_A": [5.269, 5.058, 5.095], "angles_deg": [89.7, 90.0, 90.0], "volume_per_cation_site_A3": 33.94, "by_element": {"Gd": {"coordination": 6.4, "bond_A": 2.294, "bader_charge_e": 2.2}, "Hf": {"coordination": 6.7, "bond_A": 2.131, "bader_charge_e": 2.73}, "Zr": {"coordination": 6.6, "bond_A": 2.142, "bader_charge_e": 2.69}, "O": {"coordination": 3.4, "bond_A": 2.141, "bader_charge_e": -1.36}}, "mean_anion_shifts_from_fluorite_A": {"tetragonal_along_a": 0.346, "polar_along_c": 0.273, "antipolar_along_c": 0.27}, "mean_stress_in_the_plane_GPa": 0.0, "rms_shift_from_the_pure_phase_A": 0.1}, "r²SCAN": {"a_b_c_A": [5.284, 5.07, 5.11], "angles_deg": [89.6, 90.0, 90.0]}, "PBEsol": {"a_b_c_A": [5.259, 5.053, 5.088], "angles_deg": [89.6, 90.0, 90.0]}, "LDA": {"a_b_c_A": [5.213, 5.015, 5.045], "angles_deg": [89.6, 90.0, 90.0]}, "gap_eV": {"r²SCAN+rVV10": 3.77, "r²SCAN": 3.84, "PBEsol": 3.37, "LDA": 3.34, "HSE06": 4.87}, "lowest_sites_found": [{"what": "anion vacancy", "bonded_sites": ["Gd", "Hf", "Zr"], "nearest_dopant_A": 2.0}]}, "monoclinic (P2₁/c)": {"search": "PET-MAD relaxed 20 starts, of which 20 kept this phase, and r²SCAN+rVV10 refined 4.", "r²SCAN+rVV10": {"a_b_c_A": [5.269, 5.058, 5.301], "angles_deg": [98.4, 90.1, 90.0], "volume_per_cation_site_A3": 34.93, "by_element": {"Gd": {"coordination": 6.8, "bond_A": 2.291, "bader_charge_e": 2.2}, "Hf": {"coordination": 6.6, "bond_A": 2.122, "bader_charge_e": 2.71}, "Zr": {"coordination": 6.6, "bond_A": 2.136, "bader_charge_e": 2.68}, "O": {"coordination": 3.4, "bond_A": 2.135, "bader_charge_e": -1.35}}, "mean_stress_in_the_plane_GPa": -1.2}, "r²SCAN": {"a_b_c_A": [5.284, 5.07, 5.329], "angles_deg": [98.6, 90.1, 90.0]}, "PBEsol": {"a_b_c_A": [5.259, 5.053, 5.307], "angles_deg": [98.8, 90.1, 90.0]}, "LDA": {"a_b_c_A": [5.213, 5.015, 5.257], "angles_deg": [98.8, 90.1, 90.0]}, "gap_eV": {"r²SCAN+rVV10": 4.24, "r²SCAN": 4.3, "PBEsol": 3.79, "LDA": 3.73, "HSE06": 5.36}, "last_filled_and_first_empty_levels'_shifts_from_the_polar_phase_eV": {"HSE06": [-0.06, 0.43]}, "lowest_sites_found": [{"what": "anion vacancy", "bonded_sites": ["Hf", "Hf", "Zr"], "nearest_dopant_A": 3.5}]}, "antipolar orthorhombic (Pbca)": {"search": "PET-MAD relaxed 18 starts, of which 18 kept this phase, and r²SCAN+rVV10 refined 2.", "r²SCAN+rVV10": {"a_b_c_A": [5.269, 5.058, 5.084], "angles_deg": [90.1, 90.1, 90.0], "volume_per_cation_site_A3": 33.87, "by_element": {"Gd": {"coordination": 6.4, "bond_A": 2.294, "bader_charge_e": 2.2}, "Hf": {"coordination": 6.8, "bond_A": 2.136, "bader_charge_e": 2.73}, "Zr": {"coordination": 6.7, "bond_A": 2.149, "bader_charge_e": 2.69}, "O": {"coordination": 3.4, "bond_A": 2.146, "bader_charge_e": -1.36}}, "mean_stress_in_the_plane_GPa": 1.6}, "r²SCAN": {"a_b_c_A": [5.284, 5.07, 5.099], "angles_deg": [90.1, 90.1, 90.0]}, "PBEsol": {"a_b_c_A": [5.259, 5.053, 5.078]}, "LDA": {"a_b_c_A": [5.213, 5.015, 5.035], "angles_deg": [90.1, 90.1, 90.0]}, "gap_eV": {"r²SCAN+rVV10": 3.92, "r²SCAN": 4.0, "PBEsol": 3.5, "LDA": 3.46, "HSE06": 5.02}, "last_filled_and_first_empty_levels'_shifts_from_the_polar_phase_eV": {"HSE06": [-0.08, 0.06]}, "lowest_sites_found": [{"what": "anion vacancy", "bonded_sites": ["Gd", "Hf", "Zr"], "nearest_dopant_A": 2.0}]}, "tetragonal (P4₂/nmc)": {"search": "PET-MAD relaxed 19 starts, of which 19 kept this phase, and r²SCAN+rVV10 refined 2.", "r²SCAN+rVV10": {"a_b_c_A": [5.269, 5.058, 5.098], "angles_deg": [89.5, 91.8, 90.0], "volume_per_cation_site_A3": 33.95, "by_element": {"Gd": {"coordination": 7.7, "bond_A": 2.351, "bader_charge_e": 2.22}, "Hf": {"coordination": 6.4, "bond_A": 2.127, "bader_charge_e": 2.73}, "Zr": {"coordination": 6.4, "bond_A": 2.144, "bader_charge_e": 2.69}, "O": {"coordination": 3.3, "bond_A": 2.145, "bader_charge_e": -1.36}}, "mean_stress_in_the_plane_GPa": 0.9, "rms_shift_from_the_pure_phase_A": 0.19, "share_of_Hf_and_Zr_with_eight_bonds_of_those_that_vacancies_allow": 0.76}, "r²SCAN": {"a_b_c_A": [5.284, 5.07, 5.118], "angles_deg": [89.8, 92.5, 90.0]}, "PBEsol": {"a_b_c_A": [5.259, 5.053, 5.094], "angles_deg": [89.7, 92.4, 90.0]}, "LDA": {"a_b_c_A": [5.213, 5.015, 5.04], "angles_deg": [89.5, 91.3, 90.0]}, "gap_eV": {"r²SCAN+rVV10": 4.58, "r²SCAN": 4.61, "PBEsol": 4.1, "LDA": 4.11, "HSE06": 5.72}, "last_filled_and_first_empty_levels'_shifts_from_the_polar_phase_eV": {"HSE06": [-0.06, 0.79]}, "lowest_sites_found": [{"what": "anion vacancy", "bonded_sites": ["Hf", "Hf", "Hf", "Zr"], "nearest_dopant_A": 4.2}]}, "best-oriented polar": {"search": "PET-MAD relaxed 18 starts, of which 18 kept this phase, and r²SCAN+rVV10 refined 2.", "r²SCAN+rVV10": {"a_b_c_A": [5.269, 5.058, 5.095], "angles_deg": [89.7, 90.0, 90.0], "volume_per_cation_site_A3": 33.94, "by_element": {"Gd": {"coordination": 6.4, "bond_A": 2.294, "bader_charge_e": 2.2}, "Hf": {"coordination": 6.7, "bond_A": 2.131, "bader_charge_e": 2.73}, "Zr": {"coordination": 6.6, "bond_A": 2.142, "bader_charge_e": 2.69}, "O": {"coordination": 3.4, "bond_A": 2.141, "bader_charge_e": -1.36}}, "mean_stress_in_the_plane_GPa": 0.0}, "r²SCAN": {"a_b_c_A": [5.284, 5.07, 5.11], "angles_deg": [89.6, 90.0, 90.0]}, "PBEsol": {"a_b_c_A": [5.259, 5.053, 5.088], "angles_deg": [89.6, 90.0, 90.0]}, "LDA": {"a_b_c_A": [5.213, 5.015, 5.045], "angles_deg": [89.6, 90.0, 90.0]}, "gap_eV": {"r²SCAN+rVV10": 3.77, "r²SCAN": 3.84, "PBEsol": 3.37, "LDA": 3.34, "HSE06": 4.87}, "last_filled_and_first_empty_levels'_shifts_from_the_polar_phase_eV": {"HSE06": [0.0, 0.0]}}, "non-polar orthorhombic (Pbcn)": {"not_found": "It wasn't found without stress, so it wasn't tried as a film."}}, "r²SCAN+rVV10_structure_of_the_polar_phase": {"cell_A": [[10.537, 0.0, 0.0], [0.0, 10.116, 0.0], [-0.002, 0.062, 10.19]], "fractional_positions": {"Gd": "0.0103 0.0041 0.0033; 0.2378 0.5089 0.2561", "Hf": "0.0154 0.0099 0.4990; 0.9805 0.2417 0.7503; 0.0154 0.5097 0.5036; 0.9852 0.7412 0.2505; 0.2643 0.2406 0.5032; 0.2660 0.7444 0.5017; 0.5016 0.2368 0.2590; 0.4854 0.2416 0.7515; 0.5142 0.5102 0.9961; 0.5132 0.5123 0.4962; 0.4845 0.7447 0.2483; 0.7335 0.0090 0.7517; 0.7643 0.2437 0.0003; 0.7671 0.2420 0.5026; 0.7667 0.7380 0.9960", "Zr": "0.9820 0.2452 0.2521; 0.0137 0.5095 0.0000; 0.9825 0.7398 0.7486; 0.2354 0.0124 0.2545; 0.2325 0.0057 0.7445; 0.2602 0.2325 0.9817; 0.2342 0.5083 0.7496; 0.2656 0.7417 0.9979; 0.5160 0.0078 0.0026; 0.5162 0.0066 0.5027; 0.4848 0.7412 0.7493; 0.7405 0.0074 0.2499; 0.7327 0.5121 0.2499; 0.7318 0.5075 0.7474; 0.7663 0.7434 0.4997", "O": "0.1437 0.1549 0.1294; 0.1166 0.1490 0.3770; 0.1306 0.1454 0.6225; 0.1208 0.1503 0.8661; 0.0623 0.4081 0.1782; 0.1750 0.4068 0.4478; 0.0621 0.4128 0.6884; 0.1884 0.4133 0.9428; 0.1268 0.6571 0.1224; 0.1153 0.6483 0.3793; 0.1348 0.6442 0.6244; 0.1160 0.6400 0.8725; 0.0712 0.9134 0.2027; 0.1877 0.9173 0.4397; 0.0643 0.9099 0.6781; 0.1901 0.9054 0.9199; 0.3863 0.1408 0.1264; 0.3713 0.1124 0.3757; 0.3854 0.1097 0.6244; 0.3682 0.1002 0.8723; 0.4151 0.3560 0.4040; 0.3147 0.3369 0.6817; 0.4285 0.3432 0.9267; 0.3887 0.6127 0.1215; 0.3727 0.6207 0.3805; 0.3823 0.6042 0.6250; 0.3669 0.6065 0.8736; 0.3233 0.8525 0.1728; 0.4326 0.8476 0.4256; 0.3193 0.8402 0.6762; 0.4384 0.8399 0.9288; 0.6375 0.1447 0.1286; 0.6213 0.1439 0.3810; 0.6353 0.1458 0.6293; 0.6127 0.1447 0.8788; 0.5492 0.4092 0.1741; 0.6722 0.4041 0.4244; 0.5625 0.4071 0.6723; 0.6779 0.4081 0.9269; 0.6333 0.6448 0.1243; 0.6155 0.6460 0.3739; 0.6309 0.6426 0.6222; 0.6172 0.6446 0.8737; 0.5685 0.9142 0.1830; 0.6840 0.9099 0.4296; 0.5668 0.9106 0.6807; 0.6838 0.9115 0.9317; 0.8787 0.1177 0.1324; 0.8668 0.1071 0.3800; 0.8837 0.1056 0.6256; 0.8574 0.1140 0.8712; 0.8092 0.3469 0.1778; 0.9267 0.3453 0.4308; 0.8151 0.3410 0.6776; 0.9334 0.3385 0.9310; 0.8814 0.6082 0.1242; 0.8657 0.6068 0.3737; 0.8818 0.6057 0.6240; 0.8628 0.5976 0.8736; 0.8228 0.8451 0.1712; 0.9331 0.8415 0.4301; 0.8136 0.8412 0.6790; 0.9280 0.8255 0.9218"}}, "run_times": ["one phase's search with PET-MAD, and its r²SCAN+rVV10 relaxations in our DFT code, 3 runs (95 atoms): 1,037 to 1,419 s each on 4 vCPUs (AMD EPYC).", "one phase's search with PET-MAD, and its r²SCAN+rVV10 relaxations in our DFT code, 7 runs (95 atoms): 815 to 3,901 s each on 8 vCPUs (AMD EPYC).", "tighter r²SCAN+rVV10 relaxations of the phases in our DFT code, 6 runs (95 atoms): 62 to 112 s each on 8 vCPUs (AMD EPYC, Intel Xeon).", "one phase's r²SCAN+rVV10 relaxations in our DFT code as a clamped film, with starts and steps from PET-MAD, 5 runs (95 atoms): 229 to 720 s each on 8 vCPUs (AMD EPYC, Intel Xeon).", "r²SCAN+rVV10 single points in our DFT code, with a search for lower electronic states and Bader charges (95 atoms): 4,683 s on 8 vCPUs (Intel Xeon).", "the phases, bands and saddle relaxed again in r²SCAN, in our DFT code, with steps from PET-MAD (95 atoms): 4,892 s on 8 vCPUs (Intel Xeon).", "tighter r²SCAN relaxations of the phases in our DFT code (95 atoms): 509 s on 8 vCPUs (Intel Xeon).", "r²SCAN single points in our DFT code, with a search for lower electronic states (95 atoms): 1,601 s on 8 vCPUs (Intel Xeon).", "the phases, bands and saddle relaxed again in PBEsol, in our DFT code, with steps from PET-MAD (95 atoms): 3,173 s on 8 vCPUs (Intel Xeon).", "tighter PBEsol relaxations of the phases in our DFT code (95 atoms): 340 s on 8 vCPUs (Intel Xeon).", "PBEsol single points in our DFT code, with a search for lower electronic states (95 atoms): 487 s on 8 vCPUs (AMD EPYC).", "the phases, bands and saddle relaxed again in LDA, in our DFT code, with steps from PET-MAD (95 atoms): 2,593 s on 8 vCPUs (Intel Xeon).", "tighter LDA relaxations of the phases in our DFT code (95 atoms): 302 s on 8 vCPUs (Intel Xeon).", "LDA single points in our DFT code, with a search for lower electronic states (95 atoms): 1,393 s on 8 vCPUs (Intel Xeon).", "HSE06 single points in our DFT code, with a search for lower electronic states (95 atoms): 4,835 s on 16 vCPUs (Intel Xeon)."]}